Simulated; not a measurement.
{"property": "core-level binding energies and their shifts (XPS)", "surface": "bare Si(100), with buckled dimers (p(2×2))", "species": "HCHO (formaldehyde), adsorbed whole. Its O is bonded to 1 Si of the surface; its C is bonded to 1 Si of the surface.", "structure_from": "r²SCAN+rVV10 in our DFT code relaxed it, after a search with a learned potential. It's the lowest structure found in which the adsorbate stays whole, and its reactions, which may lead lower, weren't searched for. In that functional it lies at -2.68 eV from the clean slab and the free adsorbate.", "series": ["Core levels after adsorption of HCHO on Si(100), changing how the surface is ended"], "slab": "The slab was cut from the bulk crystal, with 7 atomic layers and an H-capped back. The lowest 2 layers and their H are held. Here its cell has 56 Si, 18 H, C and O in all, on 1.18 nm², which makes 0.85 of the added species per nm². The p(2×2) buckling stands in for the real face's closely related c(4×2).", "definition": "A binding energy is the energy that takes one electron out of that atom's core shell, with the other electrons relaxed and the nuclei held, as in the main line of an X-ray photoelectron spectrum (XPS). It counts from the clean face's vacuum level, with the substrate's own lines held where they are on the clean face, as spectra are aligned in practice. A measured spectrum counts from the sample's Fermi level, and so lies several eV lower, so it's the distances between the lines here, the substrate's included, that compare with one. A shift is this line less the other, so that a positive one is a higher binding energy. Its initial-state part is the change in the depth of the shell's Kohn–Sham level without a hole, and its final-state part is the rest, which is negative where the hole is better screened. Satellites, multiplets and vibrations are left out.", "method": "Plane-wave PAW DFT in VASP 6.6.1, in r²SCAN, HSE06 and PBEsol, all on that one structure, with a cutoff of 450 eV, real-space projectors, Gaussian smearing of 0.05 eV, a shifted 2×2 mesh, and the Coulomb kernel cut off across the vacuum. The PAW files are Si_GW, H, C and O. Each energy is the difference of two self-consistent total energies, with and without the hole (ΔSCF). The hole is spherical and has no spin, and the rest of the core is frozen. The runs have no spin. The electron leaves the slab. Our own classical correction turns the thin slab, with a hole in every cell, into a thick solid with one hole. It treats the hole as a charge in a layered dielectric (after Komsa and Pasquarello, Phys. Rev. Lett. 110, 095505, 2013), whose permittivity is the slab's own answer to a field in r²SCAN. With a hole the bands' fillings are held, with few or no empty bands, so VASP's warnings of too few bands and of their order are expected. The energy is minimised until a step gains under 3 meV, or for at most 16 steps (twice, if those still gain over 30), in PBEsol from the ground state's orbitals, and then in each other functional from the last one's. That aims at the state which grows out of the ground state, though where the hole pulls an empty level down, electrons can drift into it. HSE06 took one point of that mesh, plus r²SCAN's change from there to the whole mesh. Charges are Bader's, from critic2, and count the hole's own. They're only a rough guide to a shift, since a hole makes its atom's basin swell, and the border between two atoms of one element moves easily. So a species' gain of Bader electrons overstates what the hole draws from the slab, most of all where its atom is bonded to the surface. A bond here is a distance within about 0.4 Å of the sum of two covalent radii.", "scale": "The calculation gives only differences, so each functional is made to match one measured line of each element, which no shift depends on: O 1s at 539.9 eV in H2O gas (as given by Ozaki et al., 2016); C 1s at 290.84 eV in CH4 gas (as given by Wang and Chong, 2025); Si 2p3/2 at 107.1 eV in SiH4 gas (our estimate from the 107.3 eV that Ozaki et al., 2016 give for Si 2p, which we take for the doublet's centre).", "known_errors": "Our lab check was on bare and ended faces of Si, Ge, diamond and SiC, small organic molecules on Si and Ge, and bare III–V faces. r²SCAN missed 31 measured shifts between two lines of one element in one sample by 0.12 eV on average, or 25% of their mean size (HSE06 by 0.12 eV and PBEsol by 0.14 eV), and by 0.6 at most, and had the right sign in 24 of the 25 of 0.2 eV or more. It missed 6 distances between lines of unlike elements by 0.17 eV on average, or 0.06% (HSE06 by 0.16 eV and PBEsol by 0.24 eV), and by 0.3 at most. In a change of those from one species or surface to another it missed by 0.23 eV, or 25% of the changes' mean size. That met our own marks. On the molecules by which we chose the PAW files, r²SCAN's shifts differed on average from those of all-electron PySCF, whose whole core relaxes, by 0.03 eV for O (2%; 8 molecules; 0.05 eV in the final-state part alone), 0.05 eV for C (1%; 10 molecules; 0.03 eV in the final-state part alone) and 0.18 eV for Si (7%; 6 molecules; 0.11 eV in the final-state part alone). In tests on a few insulators and semiconductors, a line moved by 0.03 eV on average and 0.16 at most with the holes twice as far apart, at the same coverage (21 holes, in PBEsol); by 0.03 eV on average and 0.10 at most with a thicker slab (9 holes, in PBEsol); by 0.01 eV on average and 0.08 at most with a finer k-mesh (15 holes, in PBEsol); by 0.03 eV on average and 0.13 at most with a cutoff of 600 eV and exact projectors (9 holes, in r²SCAN). No shift of a surface species from a free molecule was checked against measurements, and such a one also has the error of the face's vacuum level. The lines are for this coverage, and include the field of the species in the other cells. In three PBEsol tests outside metals, a quarter of the coverage moved a line by 0.14 to 0.37 eV, or 14 to 27% of the species' change to the vacuum level. A line also depends on its structure: bonds 0.02 Å shorter moved one molecule's Hf 4f by 0.22 eV.", "substrate": {"about": "Its own lines are of a hole on one atom near the clean slab's middle, which is only 4 Å under its outermost atoms, moved by their initial-state shifts to the mean of that element's atoms there.", "binding_energy_eV": {"Si 2p3/2": {"r²SCAN": 104.24, "HSE06": 104.29, "PBEsol": 104.34}}, "standard_deviation_of_those_atoms'_levels_in_r²SCAN_eV": {"Si": 0.17}, "electronic_permittivity_in_the_slab's_middle_in_r²SCAN": 12.5, "change_of_the_vacuum_level_from_the_clean_face's_in_r²SCAN_eV": -0.09}, "lines": [{"line": "O 1s", "atom": "O1", "which_is": "O in HCHO, bonded to C, and to Si of the surface", "atoms_like_it_with_itself": 1, "bond_lengths_ang": {"C": [1.46], "surface Si": [1.68]}, "height_over_the_clean_face's_outermost_heavy_atom_ang": 1.3, "binding_energy_eV": {"r²SCAN": 536.19, "HSE06": 536.14, "PBEsol": 536.28}, "shifts": [{"from": "free HCHO's O bonded to C", "eV": {"r²SCAN": -3.25, "HSE06": -3.29, "PBEsol": -3.33}, "initial-state_part_in_r²SCAN_eV": 0.06, "final-state_part_in_r²SCAN_eV": -3.31}], "in_r²SCAN": {"bader_charge_without_and_with_the_hole_e": [-1.33, -0.79], "species'_gain_of_bader_electrons_with_the_hole": 0.36, "correction_for_the_hole's_images_already_included_eV": 2.51}}, {"line": "C 1s", "atom": "C2", "which_is": "C in HCHO, bonded to 2 H and O, and to Si of the surface", "atoms_like_it_with_itself": 1, "bond_lengths_ang": {"H": [1.09, 1.09], "O": [1.46], "surface Si": [1.96]}, "height_over_the_clean_face's_outermost_heavy_atom_ang": 1.5, "binding_energy_eV": {"r²SCAN": 290.17, "HSE06": 290.17, "PBEsol": 290.18}, "shifts": [{"from": "free HCHO's C bonded to 2 H and O", "eV": {"r²SCAN": -4.47, "HSE06": -4.5, "PBEsol": -4.41}, "initial-state_part_in_r²SCAN_eV": -0.88, "final-state_part_in_r²SCAN_eV": -3.59}], "in_r²SCAN": {"bader_charge_without_and_with_the_hole_e": [-0.2, -0.81], "species'_gain_of_bader_electrons_with_the_hole": 0.38, "correction_for_the_hole's_images_already_included_eV": 2.55}}, {"line": "Si 2p3/2", "atom": "Si3", "which_is": "surface Si bonded to 3 Si, and to C of the species", "atoms_like_it_with_itself": 1, "bond_lengths_ang": {"Si": [2.33, 2.34, 2.34], "species C": [1.96]}, "height_over_the_clean_face's_outermost_heavy_atom_ang": -0.4, "binding_energy_eV": {"r²SCAN": 104.04, "HSE06": 104.09, "PBEsol": 104.16}, "shifts": [{"from": "the substrate's own line", "eV": {"r²SCAN": -0.2, "HSE06": -0.2, "PBEsol": -0.18}, "initial-state_part_in_r²SCAN_eV": -0.36, "final-state_part_in_r²SCAN_eV": 0.16}], "in_r²SCAN": {"bader_charge_without_and_with_the_hole_e": [0.56, -0.84], "correction_for_the_hole's_images_already_included_eV": 2.28}}, {"line": "Si 2p3/2", "atom": "Si4", "which_is": "surface Si bonded to 3 Si, and to O of the species", "atoms_like_it_with_itself": 1, "bond_lengths_ang": {"Si": [2.33, 2.35, 2.35], "species O": [1.68]}, "height_over_the_clean_face's_outermost_heavy_atom_ang": -0.4, "binding_energy_eV": {"r²SCAN": 104.88, "HSE06": 104.94, "PBEsol": 104.91}, "shifts": [{"from": "the substrate's own line", "eV": {"r²SCAN": 0.64, "HSE06": 0.65, "PBEsol": 0.57}, "initial-state_part_in_r²SCAN_eV": 0.38, "final-state_part_in_r²SCAN_eV": 0.26}], "in_r²SCAN": {"bader_charge_without_and_with_the_hole_e": [0.87, -0.25], "correction_for_the_hole's_images_already_included_eV": 2.28}}], "agreement_of_the_functionals": {"shifts_whose_sign_they_agree_on": 4, "shifts_whose_sign_they_disagree_on": 0, "their_mean_span": "0.07 eV, or 3% of the shifts' mean size"}, "clean_face's_top_atoms'_binding_energies_in_r²SCAN_eV": ["Si bonded to 3 Si, 0.0 Å deep: 103.74", "Si bonded to 4 Si, 1.5 Å deep: 104.27", "Si bonded to 3 Si, 0.7 Å deep: 104.46"], "structure": {"about": "In Å, with z along the outward normal. The atoms with lines are numbered, and the rest of the species and the slab's nearest atoms follow.", "cell_ang": [[10.872, 0.0, 0.0], [0.0, 10.872, 0.0], [0.0, 0.0, 22.0]], "atoms": ["O1 0.00 0.00 0.00", "C2 -1.02 1.03 0.18", "Si3 -1.49 1.51 -1.66", "Si4 0.15 -0.15 -1.66", "H -0.59 1.86 0.74", "H -1.86 0.61 0.74", "Si -0.45 3.31 -2.74", "Si -3.29 0.46 -2.74", "Si -0.61 -2.08 -2.77", "Si 2.09 0.62 -2.76", "Si -1.95 -0.75 -4.25", "Si 0.76 1.96 -4.25"]}, "run_times": ["the ground state of a slab in VASP, in PBEsol and then r²SCAN, with its answer to a field (76 atoms): 561 s on 16 vCPUs (AMD EPYC).", "the ground state of a slab in VASP, in PBEsol and then r²SCAN and then HSE06 (76 atoms): 281 s on 16 vCPUs (AMD EPYC).", "a core hole of a slab in VASP, in PBEsol and then r²SCAN, 4 runs (76 atoms): 177 to 249 s each on 16 vCPUs (AMD EPYC, Intel Xeon).", "a core hole of a slab in VASP, in PBEsol and then r²SCAN and then HSE06, 4 runs (76 atoms): 281 to 380 s each on 16 vCPUs (AMD EPYC, Intel Xeon)."]}